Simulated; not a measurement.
{"formula": "Co8O2(TeO6)(AsO4)2", "space_group": "P2_1/c", "property": "altermagnetism and spin splitting", "method": {"name": "r²SCAN+U (U = 2.3 eV on Co)", "program": "dft", "known_error": "Its classing of a given order agreed with a second analysis for all 137 antiferromagnets in our tests, so it is as sure as the calculated order and structure."}, "notes": ["These values belong to the calculated collinear order, which may well not be the real one, and another order would have others.", "The values leave out spin–orbit coupling.", "The remaining notes are on the crystal's structure and ground state.", "The crystal's structure is within 0.1 Å of space group Cmce.", "In our tests on oxides, the gap in r²SCAN with a U missed measured ones by 0.5 eV on average, and was about as often too wide as too narrow.", "r²SCAN+U can choose the wrong magnetic order, or give one to a crystal that really has none.", "With a U, an order of the d orbitals can distort a crystal far more than it really does."], "structure": {"cell": {"a": 12.238, "b": 8.494, "c": 6.033, "beta": 104.05}, "sites": [["Co", "4e", 0.1153, 0.1268, 0.555], ["Co", "4e", 0.1494, 0.7458, 0.3229], ["Co", "4e", 0.2721, 0.0272, 0.1353], ["Co", "4e", 0.3877, 0.7497, 0.9419], ["As", "4e", 0.3797, 0.1086, 0.6882], ["Te", "2a", 0, 0, 0], ["O", "4e", 0.0172, 0.7274, 0.5099], ["O", "4e", 0.1165, 0.0041, 0.8333], ["O", "4e", 0.1186, 0.0063, 0.2777], ["O", "4e", 0.2619, 0.7181, 0.6285], ["O", "4e", 0.2632, 0.23, 0.6297], ["O", "4e", 0.3717, 0.5054, 0.4127], ["O", "4e", 0.3729, 0.505, 0.9561], ["O", "4e", 0.4929, 0.2273, 0.7467]], "relaxed_in": "r²SCAN+U (U = 2.3 eV on Co)", "starting_structure": "a measured one from the Crystallography Open Database"}, "values": {"is_altermagnet": false, "largest_spin_moment_within_a_sphere_μB": 2.6, "best_other_order_less_best_altermagnet_meV_per_magnetic_atom": -1.8}, "ground_state": {"method": "r²SCAN+U", "program": "dft", "energy_above_hull_meV_per_atom": 0, "magnetic_order": "antiferromagnetic"}, "notes_on_the_results": {"notes": ["In the calculated order, spins are opposed in all of the Co2–Co4 pairs at 2.83 Å and in none of the Co4–Co4 pairs at 3.02 Å. An element's sites are numbered as they come in the structure. The real crystal's pattern can be another.", "It isn't an altermagnet, since an inversion takes one spin's atoms to the other's, which makes the two spins' bands the same at every k-point. Of the orders that were searched, the best altermagnet lies 1.8 meV per Co higher. That compares the best order of each sort on the structure and k-points of the search's rougher runs, and so leaves out what each gains by relaxing.", "The remaining notes are on the crystal's structure and ground state.", "The crystal's relaxation began in space group Cmce with 54 atoms in the primitive cell, and didn't keep that symmetry."]}}